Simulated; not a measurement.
{"formula": "LaTe2", "space_group": "Pma2", "property": "band gap", "method": {"name": "HSE06, without phonons or spin–orbit coupling, but for the values that name the coupling", "program": "dft", "known_error": "In our tests HSE06 closed several narrow gaps, of up to 0.3 eV, and an optical one of 0.75 eV. A zero can also be false where the real crystal has a lower symmetry."}, "notes": ["The calculation keeps the crystal's symmetry, so it could miss a gap that needs orbitals or charges to order, or atoms to pair.", "The remaining notes are on the crystal's structure and ground state.", "A measured crystal that otherwise matches it is reported with a distortion to a lower symmetry, which the calculated one lacks."], "caution": "The crystal's structure or ground state is in some doubt; see the notes after the results.", "values": {"band_gap_eV": 0.0, "band_gap_with_spin_orbit_eV": 0.0}, "structure": {"cell": {"a": 9.174, "b": 4.558, "c": 9.192}, "sites": [["La", "2a", 0, 0, 0], ["La", "2c", 0.25, 0.4763, 0.453], ["Te", "2a", 0, 0, 0.36], ["Te", "2b", 0, 0.5, 0.7277], ["Te", "2c", 0.25, 0.4941, 0.0931], ["Te", "2c", 0.25, 0.9426, 0.7263]], "relaxed_in": "r²SCAN+rVV10", "starting_structure": "a measured one from the Crystallography Open Database"}, "ground_state": {"method": "r²SCAN+rVV10", "program": "dft", "energy_above_hull_meV_per_atom": 0, "band_gap_eV": 0.0, "band_gap_with_spin_orbit_eV": 0.0, "magnetic_order": "none"}, "notes_on_the_results": {"notes": ["The valence and conduction bands overlap, by at least 0.07 eV.", "When HSE06 is made self-consistent with spin–orbit coupling, any gap is still under 0.05 eV.", "The remaining notes are on the crystal's structure and ground state.", "The crystal's relaxation began in space group Pc with 24 atoms in the primitive cell, and ended within 0.03 Å of the higher symmetry of space group Pma2.", "The ground state's bands, in r²SCAN+rVV10, touch or overlap only slightly, and that functional can close a real gap."]}, "run_times": {"this_property": ["HSE06 single point with band energies (12 atoms, 54 k-points, bands at 8 k-points): 71 s on 16 vCPUs (AMD EPYC).", "HSE06+SOC single point with band energies (12 atoms, 54 k-points, bands at 1 k-point): 7.0 min on 16 vCPUs (AMD EPYC).", "Together these used 2.2 vCPU-hours."]}}